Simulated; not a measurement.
{"formula": "Li", "space_group": "Im-3m", "property": "the elastic constants, and the bulk, shear and Young's moduli", "method": {"name": "small strains, starting from the crystal as relaxed in optB88-vdW", "program": "VASP 6.6.1", "run_in": "optB88-vdW", "as_run": ["VASP strained the relaxed crystal, in optB88-vdW."], "in_general": "The cell is strained slightly along each independent direction, its atoms are relaxed, and the elastic constants are read from the stresses, in the ground state's own method and magnetic order. The moduli are Hill's means for a dense polycrystal at 0 K. They say how a perfect crystal gives at first, and nothing of when it yields or breaks. Our DFT code, VASP or ABINIT gives the forces and stresses, and our own scripts fit the constants to them. Outside our DFT code they also relax the atoms, and they correct VASP's stress for its cutoff."}, "notes": ["VASP strained the relaxed crystal, in optB88-vdW."], "caution": "Some of these results are doubtful; see the notes after them.", "structure": {"cell": {"a": 3.424}, "sites": [["Li", "2a", 0, 0, 0]], "relaxed_in": "optB88-vdW", "starting_structure": "a measured one from the Crystallography Open Database"}, "values": {"bulk_modulus_in_GPa": 14, "shear_modulus_in_GPa": 4.5, "Young's_modulus_in_GPa": 12}, "notes_on_the_results": {"notes": ["Elastic constants in GPa (atoms relaxed under strains of about 2%): C₁₁ = 14.9, C₁₂ = 13.4, C₄₄ = 11.4.", "A polycrystal, by Hill's mean: bulk modulus 13.9 GPa, shear modulus 4.5 GPa, Young's modulus 12.1 GPa, Poisson's ratio 0.35. The crystal is so anisotropic that the mean is only a rough guide, since Reuss's and Voigt's bounds put the shear modulus between 1.8 and 7.2 GPa."]}, "run_times": {"this_calculation": ["The learned potential PET-OMat, finite-difference Hessian to precondition DFT's relaxation, 2 runs (1 atom): 1 s each on 4 vCPUs (AMD EPYC).", "VASP, optB88-vdW relaxation in a fixed cell for the elastic constants, 2 runs (1 atom, 27×27×27 k-mesh, 1 step): 51 to 65 s each on 4 vCPUs (AMD EPYC).", "Together these used 7.9 vCPU-minutes."]}}